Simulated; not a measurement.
{"material": "amorphous Ag₁₃P₉Te₇₃Se₅", "family": "selector and phase-change alloys", "design": {"base": "Te", "second": "Ag", "second_percent": 13, "third": "P", "third_percent": 9, "fourth": "Se", "fourth_percent": 5}, "nominal_atomic_percent": {"Ag": 13.0, "P": 9.0, "Se": 5.0, "Te": 73.0}, "method": "One cell of this glass, which learned potentials quenched from the melt and DFT then relaxed. One cell's values scatter about the glass's. The melts were cooled under a load, which was chosen to bring six trial glasses near their measured densities. So fast a quench leaves more disorder than a real glass has, and the composition may really crystallise or unmix. VASP then calculated the cells in r²SCAN+rVV10 at one k-point, without spin. A cell counts as relaxed if no force is over 0.15 eV/Å. A learned potential proposes how the ions follow a strain or a field, and directions in which it slides are pinned. That can leave one cell's modulus a fifth too high. The moduli are Voigt's averages, an upper bound. Neighbours are counted within 0.4 Å of the sum of their covalent radii but not across four-membered rings, and their means are over the atoms. The mean bond length averages each kind of bond's median. The formation energy is from the elements' crystals and molecules, whose runs had their own cutoff and k-meshes, with no correction. The electrons' responses are plain r²SCAN's. The spectrum is of independent electrons on a finer mesh, with the empty bands raised by HSE06's shift. Tauc's line is fitted where α is 100,000 to 400,000 per cm. The index is at 1550 nm, from that spectrum alone. The index leaves out the defects' absorption, below the Tauc gap or under 0.25 eV in r²SCAN. A nearly gapless cell's index can be a fifth from the others'.", "check_against_measurements": {"summary": "Against measurements on chalcogenide films and glasses, this method's mean error, and its root-mean-square error in a change, were: density 3% low and 4% (32 cases, and 1 with no value); Young's modulus 14% low and 20% (32 cases); index 7% high and 11% (18 cases); dielectric constant κ 4% high and 24% (8 cases, and 2 with no value); Tauc gap 22% low and 29% (27 cases). Over amorphous materials of all sorts, they were 1% high and 2% for 50 bond lengths, and 1% high and 13% for 53 coordination numbers. Between like materials the Tauc gap did no better than predicting no change. There were too few cases to judge dielectric constant κ. No formation energy or thermal conductivity was compared.", "properties": {"density": {"bar": "met", "least_change_taken_as_resolved": "10%"}, "Young's modulus": {"bar": "missed, with an error in a change of 20%, against a bar of 13% and 44% for predicting no change", "least_change_taken_as_resolved": "22%"}, "refractive index": {"bar": "missed, with an error in a change of 11%, against a bar of 3.5% and 22% for predicting no change", "least_change_taken_as_resolved": "13%"}, "mean bond length": {"bar": "missed, with an error in a change of 2.7% among films, against a bar of 2% and 22% for predicting no change", "least_change_taken_as_resolved": "4%"}, "mean coordination number": {"bar": "missed, with an error in a change of 13% (15% among films), against a bar of 10% and 69% for predicting no change", "least_change_taken_as_resolved": "17%"}}, "failed": {"Tauc gap, between like materials": "an error in a change of 29%, against a bar of 9% and 24% for predicting no change"}}, "atoms_in_the_cell": {"Ag": 13, "P": 9, "Se": 5, "Te": 73}, "density_g_per_cm3": 6.0, "mean_coordination": 3.0, "mean_bond_length_angstrom": 2.8, "formation_energy_ev_per_atom": 0.111, "refractive_index": 4.749, "hse06_gap_between_levels_at_gamma_ev": 0.25, "failures": ["It gave no response to a field. Its gap in r²SCAN is under 0.25 eV, which is too narrow for a finite field.", "It gave no elastic constants. The learned potential, which proposes the ions' moves, kept sliding into other minima."], "structure_from_the_learned_potential": {"cubic_cell_side_angstrom": 14.41, "positions_angstrom": {"Ag": [[8.135, 2.38, 6.218], [11.944, 5.246, 6.173], [1.106, 2.6, 5.813], [2.036, 11.42, 2.5], [6.591, 5.819, 5.327], [2.113, 3.502, 11.766], [11.077, 9.125, 7.287], [2.131, 9.165, 14.077], [9.69, 12.254, 2.492], [2.784, 5.672, 5.094], [8.342, 8.78, 10.592], [13.943, 7.476, 11.893], [3.876, 13.391, 3.424]], "P": [[0.791, 13.209, 5.843], [10.717, 11.965, 11.359], [8.378, 4.947, 3.839], [7.831, 1.228, 12.315], [2.076, 12.949, 9.029], [2.726, 13.392, 6.948], [11.649, 12.301, 13.348], [0.513, 7.844, 8.065], [11.471, 9.448, 3.431]], "Se": [[2.707, 4.515, 9.275], [4.054, 5.86, 12.318], [8.942, 2.839, 3.817], [7.848, 7.275, 12.97], [7.984, 8.487, 2.904]], "Te": [[1.114, 7.08, 3.128], [13.921, 4.012, 9.225], [4.253, 10.764, 0.888], [1.894, 7.263, 10.118], [11.472, 3.288, 0.842], [10.555, 6.279, 4.044], [8.943, 10.813, 8.617], [5.667, 13.884, 1.195], [14.311, 11.004, 6.687], [7.7, 10.189, 0.397], [5.221, 8.989, 3.701], [8.373, 6.336, 8.963], [6.474, 12.236, 9.461], [7.508, 5.759, 1.564], [2.688, 10.022, 11.334], [2.523, 6.621, 0.764], [10.361, 0.599, 9.253], [6.238, 2.153, 1.802], [13.749, 0.556, 6.899], [4.148, 13.936, 10.067], [13.948, 4.131, 1.756], [2.3, 9.356, 4.359], [1.39, 13.435, 13.105], [2.568, 3.293, 3.566], [0.433, 5.294, 13.441], [13.773, 8.801, 0.464], [6.808, 9.436, 7.397], [4.984, 6.051, 2.936], [11.045, 5.991, 12.367], [5.273, 5.5, 8.946], [5.498, 3.415, 6.575], [12.316, 11.845, 3.553], [0.874, 0.729, 9.418], [6.374, 2.564, 10.671], [11.645, 11.863, 6.704], [12.677, 7.886, 9.252], [1.883, 1.014, 0.527], [5.289, 7.904, 13.099], [12.785, 8.225, 5.148], [4.652, 3.871, 0.086], [12.989, 14.394, 12.802], [7.87, 12.143, 12.81], [10.499, 9.551, 0.129], [11.966, 0.841, 4.363], [8.312, 2.811, 14.226], [4.652, 1.692, 4.392], [1.311, 14.122, 3.027], [10.74, 6.093, 0.725], [0.415, 5.719, 6.705], [11.343, 5.202, 8.859], [2.981, 2.249, 7.86], [13.697, 3.081, 11.863], [9.785, 13.572, 0.091], [8.923, 14.025, 6.243], [7.566, 13.696, 3.558], [9.159, 3.068, 8.657], [5.558, 9.152, 10.533], [4.6, 7.153, 6.757], [12.931, 12.035, 10.038], [6.514, 14.31, 7.564], [3.459, 10.998, 6.847], [13.99, 11.456, 1.235], [4.095, 12.203, 12.883], [9.233, 10.238, 4.379], [5.638, 11.928, 4.901], [14.252, 10.456, 11.99], [8.375, 5.04, 11.698], [8.755, 7.615, 6.363], [12.465, 0.443, 1.184], [10.733, 9.415, 11.786], [4.277, 1.924, 12.553], [10.245, 1.725, 11.804], [13.147, 3.331, 4.486]]}}, "structure_relaxed_by_dft": {"cubic_cell_side_angstrom": 14.663, "positions_angstrom": {"Ag": [[7.915, 2.062, 6.217], [12.229, 5.075, 6.611], [1.04, 2.608, 5.945], [2.291, 11.843, 2.676], [6.728, 5.973, 5.41], [2.225, 3.01, 11.529], [11.413, 9.081, 7.162], [2.42, 9.214, 14.357], [10.071, 12.548, 2.54], [2.707, 6.01, 5.34], [8.45, 9.117, 10.668], [13.759, 7.536, 12.082], [3.856, 13.878, 3.888]], "P": [[0.766, 13.441, 6.074], [10.884, 12.265, 11.648], [8.425, 4.955, 3.96], [8.127, 1.242, 12.281], [2.149, 13.335, 9.303], [2.692, 13.67, 7.17], [11.947, 12.592, 13.567], [0.25, 8.015, 8.433], [11.676, 9.762, 3.327]], "Se": [[2.877, 4.419, 9.236], [4.354, 5.775, 12.366], [8.921, 2.832, 3.966], [7.924, 7.536, 13.425], [8.178, 8.776, 2.969]], "Te": [[1.247, 7.445, 3.164], [13.863, 3.933, 9.585], [4.384, 11.001, 0.861], [1.689, 7.293, 10.377], [11.816, 3.387, 0.86], [10.81, 5.994, 4.333], [9.095, 11.038, 8.689], [5.428, 14.16, 1.273], [14.635, 11.235, 7.056], [7.75, 10.435, 0.364], [5.272, 9.233, 3.765], [8.448, 6.602, 9.366], [6.678, 12.338, 9.679], [7.718, 5.825, 1.702], [2.458, 9.896, 11.519], [2.701, 6.746, 0.927], [10.306, 0.564, 9.16], [6.429, 2.141, 1.629], [13.988, 0.62, 7.075], [4.333, 14.166, 10.22], [14.31, 4.344, 1.505], [2.439, 9.67, 4.465], [1.681, 13.529, 13.364], [2.468, 3.654, 3.832], [0.374, 5.573, 13.596], [14.233, 9.287, 0.46], [7.214, 9.651, 7.191], [5.157, 6.105, 3.009], [11.137, 6.093, 12.71], [5.304, 5.506, 9.033], [5.536, 3.444, 6.565], [12.613, 12.048, 3.836], [0.976, 0.878, 9.637], [6.71, 2.612, 10.63], [11.92, 11.878, 6.882], [12.591, 7.923, 9.44], [2.219, 0.905, 0.492], [5.368, 7.956, 13.203], [12.867, 8.182, 4.921], [4.884, 3.974, 14.493], [13.373, 14.551, 12.839], [7.961, 12.715, 13.42], [10.623, 9.856, 0.266], [12.24, 0.975, 4.61], [8.545, 2.596, 14.364], [4.647, 1.972, 4.289], [1.371, 14.538, 3.025], [10.882, 6.191, 0.856], [0.283, 6.037, 6.902], [11.262, 5.169, 9.202], [3.122, 2.206, 7.875], [14.154, 3.193, 12.257], [10.193, 13.985, 0.19], [9.08, 14.188, 6.401], [7.438, 13.409, 3.143], [9.098, 2.995, 8.625], [5.636, 9.499, 10.863], [4.741, 7.232, 6.868], [12.954, 12.221, 10.214], [6.58, 14.339, 7.591], [3.49, 11.307, 7.094], [14.452, 11.836, 1.439], [4.193, 12.285, 12.94], [9.466, 10.481, 4.386], [5.564, 12.076, 4.987], [14.319, 10.385, 12.304], [8.35, 5.316, 12.061], [8.967, 7.568, 6.553], [12.965, 0.544, 0.914], [10.711, 9.749, 12.135], [4.543, 1.962, 12.593], [10.498, 1.754, 11.816], [13.421, 3.466, 4.535]]}}, "run_times": ["melt and quench on the learned potential PET-MAD-S 1.6 (with VASP's single points, to correct its pressure), 6 runs (100 atoms): 3,530 to 5,044 s each on 4 vCPUs (AMD EPYC, Intel Xeon).", "r²SCAN+rVV10 relaxation in VASP, 6 runs (100 atoms): 1,788 to 3,728 s each on 16 vCPUs (AMD EPYC).", "a step, with no result, 4 runs: 69 to 195 s each on 16 vCPUs (AMD EPYC, Intel Xeon).", "r²SCAN+rVV10 elastic constants in VASP, 5 runs (100 atoms): 1,131 to 2,016 s each on 16 vCPUs (AMD EPYC, Intel Xeon).", "HSE06 levels in VASP, 4 runs (100 atoms): 288 to 446 s each on 16 vCPUs (AMD EPYC, Intel Xeon).", "r²SCAN optical spectrum in VASP, 4 runs (100 atoms): 709 to 988 s each on 16 vCPUs (AMD EPYC, Intel Xeon).", "r²SCAN+rVV10 elastic constants in VASP, with no result: 276 s on 16 vCPUs (Intel Xeon)."]}